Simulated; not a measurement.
{"material": "amorphous Si₈₆Ba₁₄ oxynitride with 57% N", "family": "silicate glasses and oxynitrides", "design": {"base": "Si", "second": "Ba", "second_percent": 14, "third": null, "third_percent": 0, "fourth": null, "fourth_percent": 0, "nitrogen": 57}, "nominal_atomic_percent": {"Ba": 5.72, "N": 33.71, "O": 25.43, "Si": 35.14}, "method": "One cell of this glass, which learned potentials quenched from the melt and DFT then relaxed. One cell's values scatter about the glass's. Springs kept the hot anions from pairing. So fast a quench leaves more disorder than a real glass has, and the composition may really crystallise or unmix. VASP then calculated the cells in r²SCAN+rVV10 at one k-point, without spin. A cell counts as relaxed if no force is over 0.15 eV/Å. A learned potential proposes how the ions follow a strain or a field, and directions in which it slides are pinned. That can leave one cell's modulus a fifth too high. The moduli are Voigt's averages, an upper bound. Neighbours are counted within 1.32 times the cation's usual distance to its three nearest anions, and their means are over the cations. The mean bond length averages each kind of bond's median. The formation energy is from the elements' crystals and molecules, whose runs had their own cutoff and k-meshes, with no correction. The electrons' responses are plain r²SCAN's. The spectrum is of independent electrons on a finer mesh, with the empty bands raised by HSE06's shift. Tauc's line is fitted where α is 30,000 to 200,000 per cm, and no gap is given where it ends well below the cells' lowest transitions. The index is at 633 nm, from ε∞ in a finite field, with that spectrum's dispersion.", "check_against_measurements": {"summary": "Against measurements on dense films and bulk glasses of oxides and oxynitrides, this method's mean error, and its root-mean-square error in a change, were: density 1% low and 5% (45 cases); Young's modulus 18% low and 21% (29 cases); index 1% high and 3% (34 cases); dielectric constant κ 3% low and 37% (76 cases); Tauc gap 13% low and 23% (31 cases, and 1 with no value). Over amorphous materials of all sorts, they were 1% high and 2% for 50 bond lengths, and 1% high and 13% for 53 coordination numbers. No formation energy or thermal conductivity was compared.", "properties": {"density": {"bar": "met", "least_change_taken_as_resolved": "12%"}, "Young's modulus": {"bar": "missed, with an error in a change of 21% (23% among films), against a bar of 11% and 64% for predicting no change", "least_change_taken_as_resolved": "26%"}, "refractive index": {"bar": "missed, with an error in a change of 4.1% among films, against a bar of 3.5% and 19% for predicting no change", "least_change_taken_as_resolved": "7%"}, "dielectric constant κ": {"bar": "missed, with an error in a change of 37% (45% among films), against a bar of 15% and 90% for predicting no change", "least_change_taken_as_resolved": "45%"}, "Tauc gap": {"bar": "missed, with an error in a change of 23%, against a bar of 9% and 39% for predicting no change", "least_change_taken_as_resolved": "26%"}, "mean bond length": {"bar": "missed, with an error in a change of 2.7% among films, against a bar of 2% and 22% for predicting no change", "least_change_taken_as_resolved": "4%"}, "mean coordination number": {"bar": "missed, with an error in a change of 13% (15% among films), against a bar of 10% and 69% for predicting no change", "least_change_taken_as_resolved": "17%"}}}, "atoms_in_the_cell": {"Ba": 6, "N": 34, "O": 27, "Si": 36}, "density_g_per_cm3": 3.314, "youngs_modulus_gpa": 123.587, "mean_coordination": 4.452, "mean_bond_length_angstrom": 1.99, "formation_energy_ev_per_atom": -1.915, "static_dielectric_constant": 8.98, "refractive_index": 1.823, "tauc_gap_ev": 4.628, "bulk_modulus_gpa": 81.286, "shear_modulus_gpa": 49.57, "electronic_dielectric_constant": 3.24, "hse06_gap_between_levels_at_gamma_ev": 2.914, "failures": [], "structure_from_the_learned_potential": {"cubic_cell_side_angstrom": 11.123, "positions_angstrom": {"Ba": [[9.668, 8.076, 0.521], [7.205, 5.22, 4.818], [4.2, 3.108, 2.044], [9.966, 7.986, 7.758], [6.052, 7.968, 2.318], [4.125, 0.752, 8.893]], "N": [[1.082, 0.773, 5.531], [9.845, 6.366, 4.482], [1.926, 7.274, 7.061], [3.106, 0.709, 1.223], [8.0, 10.047, 2.113], [4.217, 9.003, 7.16], [9.514, 0.361, 4.213], [8.484, 4.366, 10.578], [1.356, 7.002, 3.974], [0.675, 1.741, 8.219], [1.737, 10.208, 7.553], [0.717, 0.277, 2.662], [9.736, 3.171, 1.565], [0.708, 9.538, 0.547], [3.915, 11.088, 4.998], [3.676, 6.58, 2.3], [5.752, 9.134, 9.295], [2.549, 9.276, 2.502], [8.582, 1.755, 6.442], [10.546, 9.064, 3.03], [2.864, 8.817, 9.582], [8.54, 8.747, 4.526], [5.774, 9.41, 4.807], [3.189, 8.278, 4.816], [1.537, 4.643, 8.353], [7.155, 4.457, 2.01], [4.48, 6.945, 10.74], [7.419, 3.988, 7.852], [2.654, 2.544, 9.971], [11.082, 3.347, 10.039], [6.748, 11.058, 11.001], [7.237, 1.737, 1.514], [6.715, 0.928, 4.413], [5.275, 10.803, 2.464]], "O": [[3.248, 4.827, 6.208], [5.448, 6.677, 8.217], [10.096, 3.861, 7.41], [0.417, 4.796, 2.971], [0.658, 0.964, 11.082], [8.438, 9.038, 9.629], [1.345, 2.723, 1.729], [10.174, 10.888, 7.408], [0.269, 7.953, 9.591], [6.486, 2.518, 9.994], [0.118, 8.594, 5.547], [7.809, 10.351, 6.426], [6.885, 8.049, 6.763], [1.836, 7.169, 0.356], [2.895, 4.867, 0.098], [8.936, 1.788, 10.444], [11.016, 2.516, 3.921], [3.502, 2.132, 6.594], [5.212, 3.767, 4.887], [7.647, 0.201, 8.647], [7.508, 6.8, 0.672], [4.083, 4.707, 8.99], [8.34, 2.912, 3.909], [0.763, 5.155, 5.781], [4.436, 9.414, 0.571], [2.934, 2.567, 4.372], [6.252, 5.059, 10.256]], "Si": [[0.86, 9.727, 2.185], [8.674, 3.161, 7.283], [2.576, 8.816, 7.88], [2.77, 1.204, 5.35], [8.093, 3.052, 2.264], [1.927, 5.509, 6.902], [7.219, 10.037, 9.698], [5.48, 11.051, 4.16], [1.633, 7.879, 5.441], [0.658, 0.296, 7.196], [3.712, 10.384, 1.733], [4.184, 9.427, 5.498], [0.044, 3.307, 2.523], [4.398, 8.619, 10.303], [5.001, 5.896, 9.542], [7.221, 3.911, 9.491], [6.826, 0.011, 1.67], [10.132, 8.01, 4.367], [7.465, 5.241, 0.576], [3.189, 6.387, 0.704], [8.621, 0.244, 7.326], [2.759, 7.683, 3.206], [9.69, 3.183, 10.962], [3.82, 3.451, 5.555], [0.271, 5.728, 4.288], [0.048, 0.907, 4.114], [1.501, 1.099, 1.373], [8.223, 1.43, 4.697], [5.609, 8.245, 7.809], [0.273, 3.468, 8.341], [1.078, 1.969, 9.924], [1.402, 8.492, 10.588], [9.086, 10.018, 3.361], [7.4, 1.502, 10.925], [2.692, 4.175, 9.68], [7.264, 9.134, 5.555]]}}, "structure_relaxed_by_dft": {"cubic_cell_side_angstrom": 11.119, "positions_angstrom": {"Ba": [[9.628, 8.159, 0.505], [7.184, 5.24, 4.811], [4.258, 3.068, 2.032], [9.918, 7.939, 7.759], [6.056, 7.951, 2.308], [4.21, 0.76, 8.832]], "N": [[1.068, 0.774, 5.532], [9.834, 6.357, 4.479], [1.932, 7.268, 7.073], [3.11, 0.708, 1.23], [7.993, 10.046, 2.112], [4.22, 8.994, 7.17], [9.504, 0.363, 4.208], [8.49, 4.368, 10.566], [1.356, 6.987, 3.997], [0.671, 1.735, 8.216], [1.748, 10.2, 7.515], [0.723, 0.276, 2.668], [9.736, 3.167, 1.564], [0.715, 9.538, 0.551], [3.912, 11.086, 5.011], [3.675, 6.574, 2.311], [5.743, 9.131, 9.299], [2.556, 9.266, 2.499], [8.577, 1.754, 6.446], [10.54, 9.063, 3.033], [2.853, 8.82, 9.59], [8.533, 8.742, 4.523], [5.77, 9.409, 4.817], [3.18, 8.282, 4.822], [1.552, 4.627, 8.353], [7.162, 4.471, 2.012], [4.475, 6.94, 10.744], [7.402, 4.02, 7.834], [2.678, 2.516, 9.959], [11.094, 3.339, 10.035], [6.752, 11.056, 11.0], [7.245, 1.745, 1.51], [6.706, 0.94, 4.424], [5.275, 10.802, 2.473]], "O": [[3.239, 4.834, 6.183], [5.469, 6.671, 8.226], [10.095, 3.875, 7.424], [0.419, 4.794, 2.971], [0.663, 0.951, 11.082], [8.421, 9.054, 9.581], [1.349, 2.724, 1.723], [10.168, 10.877, 7.411], [0.253, 7.941, 9.59], [6.479, 2.52, 9.977], [0.102, 8.572, 5.561], [7.809, 10.34, 6.434], [6.889, 8.043, 6.765], [1.842, 7.162, 0.361], [2.904, 4.85, 0.095], [8.933, 1.8, 10.427], [11.008, 2.517, 3.92], [3.497, 2.144, 6.584], [5.193, 3.773, 4.844], [7.623, 0.224, 8.642], [7.502, 6.812, 0.646], [4.098, 4.692, 8.98], [8.33, 2.922, 3.913], [0.754, 5.146, 5.791], [4.447, 9.409, 0.581], [2.924, 2.559, 4.356], [6.251, 5.056, 10.26]], "Si": [[0.862, 9.722, 2.186], [8.664, 3.174, 7.279], [2.57, 8.811, 7.89], [2.754, 1.201, 5.347], [8.095, 3.065, 2.264], [1.922, 5.505, 6.909], [7.197, 10.05, 9.682], [5.479, 11.051, 4.168], [1.63, 7.875, 5.458], [0.657, 0.295, 7.197], [3.712, 10.378, 1.741], [4.176, 9.422, 5.511], [0.047, 3.304, 2.518], [4.386, 8.614, 10.31], [4.999, 5.89, 9.55], [7.224, 3.917, 9.476], [6.822, 0.024, 1.675], [10.122, 8.005, 4.362], [7.474, 5.245, 0.569], [3.189, 6.37, 0.713], [8.616, 0.251, 7.328], [2.753, 7.675, 3.217], [9.701, 3.186, 10.954], [3.805, 3.455, 5.53], [0.264, 5.713, 4.296], [0.042, 0.907, 4.113], [1.506, 1.099, 1.376], [8.219, 1.438, 4.702], [5.613, 8.237, 7.813], [0.274, 3.461, 8.335], [1.094, 1.955, 9.924], [1.391, 8.482, 10.588], [9.079, 10.016, 3.359], [7.401, 1.505, 10.912], [2.711, 4.148, 9.676], [7.264, 9.13, 5.556]]}}, "run_times": ["melt and quench on the learned potential PET-MAD-S 1.6 (with VASP's single points, to correct its pressure), 6 runs (100 to 103 atoms): 7,738 to 10,565 s each on 4 vCPUs (AMD EPYC).", "r²SCAN+rVV10 relaxation in VASP, 6 runs (100 to 103 atoms): 206 to 799 s each on 16 vCPUs (AMD EPYC, Intel Xeon).", "r²SCAN response to a field in VASP, 4 runs (100 to 103 atoms): 1,222 to 1,851 s each on 16 vCPUs (AMD EPYC).", "r²SCAN+rVV10 force constants in VASP, 4 runs (100 to 103 atoms): 320 to 706 s each on 16 vCPUs (AMD EPYC).", "r²SCAN+rVV10 elastic constants in VASP, 6 runs (100 to 103 atoms): 671 to 1,185 s each on 16 vCPUs (AMD EPYC, Intel Xeon).", "HSE06 levels in VASP, 4 runs (100 to 103 atoms): 178 to 261 s each on 16 vCPUs (AMD EPYC, Intel Xeon).", "r²SCAN optical spectrum in VASP, 4 runs (100 to 103 atoms): 519 to 590 s each on 16 vCPUs (AMD EPYC, Intel Xeon)."]}